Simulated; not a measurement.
{"property": "formation energy and charge levels of a defect in a 2D semiconductor or insulator", "host": "monolayer WSe₂ (2H)", "formula": "WSe2", "defect": "Hf on a site of Se", "symbol": "Hf_Se", "series": ["Atoms on a site of Se, in monolayer WSe₂, with what is put in changing", "Monolayers with Hf on the site of an anion, with the host changing"], "method": "Plane-wave PAW DFT in our DFT code, on a free-standing monolayer that repeats only in its plane, with no symmetry and no vibrations. r²SCAN+rVV10 made 66 rough relaxations in a cell of 48 sites at one k-point, from different sites, remade bonds, random moves and net spins, and from the lowest neutral shapes among 120 relaxations in the learned potential PET-MAD and in another. r²SCAN+rVV10 relaxed the lowest few at each charge in the main cell of 108 sites at Γ, and HSE06, which has no dispersion here, relaxed the lowest few of those, and each charge's shape at the next. r²SCAN+rVV10 also tried HSE06's lowest. rev-vdW-DF2 relaxed only r²SCAN+rVV10's lowest, or failing that HSE06's. Each of these three functionals has its own lattice, which is held. Forces were brought under 0.025 eV/Å. The charges from −2 to +2 were tried. The screened hybrid is a single point on HSE06's structure. It is r²SCAN with a share of exact exchange that follows the sheet's calculated screening, from 6% at short range to 100% at long range. Spin–orbit coupling is only in the values that name it, which are single points with any moment along the normal. Each listed charge's lowest state in the main cell was tested by our DFT code's search for lower electronic states. A charged cell is corrected to a lone defect by our own form of the dielectric-slab correction (after Komsa and others, Phys. Rev. X 4, 031044), with r²SCAN+rVV10's static polarisabilities and the far atoms' potentials. VASP 6.6.1 repeated r²SCAN+rVV10's structures as single points.", "lab_check_and_known_error": "This kind missed its lab check for levels, sites and ionisation energies, and passed it for the type of doping. The levels were measured by tunnelling in Mo and W dichalcogenides on substrates, while these sheets are free, and are themselves uncertain by 0.1 to 0.35 eV. With spin–orbit shifts added, HSE06's one-electron levels missed 21 measured depths by 0.30 eV on average (14% of the gap, against a mark of 10%), mostly by being shallower, and ordered 87% of clearly different pairs rightly. Its charge transition levels missed 12 by 0.29 eV (15%), the screened hybrid's by 0.27 (14%), and both ordered only 55% rightly. HSE06 had the measured type of doping in 24 of 26 cases, and the site, shape or spin in 10 of 14, some of them measured on thicker crystals, and two hosts' ionisation energies missed by 3% on average. Before doubtful measurements were set aside those were 25 of 29, 10 of 15 and, for three hosts, 6%. No formation energy was checked against a measurement. In r²SCAN+rVV10, and mostly in Mo and W dichalcogenides, a cell about twice as large moved formation energies and levels by 0.02 eV on average (under 1% of the mean energy or gap), though a shallow carrier's can move by 0.2. In that functional VASP repeated 49 formation energies to 0.02 eV on average (0.7% of their mean size), and 99 levels to under 0.01 eV (0.3% of the gap). In 59 cases from across this kind, a search with three times the starts found an HSE06 state that was over 0.1 eV lower (4% of a typical gap) at 10 of 195 charges, by up to 0.85 eV, though at none in a Mo or W dichalcogenide.", "definitions": "A defect counts as named while its guests stay near their sites and no other atom leaves its own by most of a bond. Other defects of the same atoms, such as swaps, weren't searched in full. Charge transition levels are thermodynamic, between the lowest shapes and spins found at each charge, and include the weakly screened energy of charging a sheet in vacuum. Of the band gaps, only the screened hybrid's and G₀W₀'s have that energy too, so a level just beyond another method's edge (a negative depth) can be inside a free sheet's gap. The screened hybrid's depths can be a few tenths of an eV too large, as its gap is mostly wider than G₀W₀'s and lacks spin–orbit coupling. A substrate or a dielectric would narrow the gap, and make donors and acceptors shallower. A carrier spreads over the cell if its mean weight on the outer half of the atoms is over 60% of that on all. A charge that is only such a carrier isn't counted, and a method that doesn't hold a charge has no value for its levels. A defect that is positive at mid-gap acts as a donor, and one that is negative as an acceptor, while a neutral one may still be a deep trap. There two charges are given where a level lies within 0.1 eV, and a neutral defect's spread carrier counts as given up. The screening length is 2π times the in-plane polarisability. One-electron levels are Kohn–Sham eigenvalues above that method's valence band, aligned by the far atoms with no charge correction. They're among the ten bands on either side of the last filled one, less those that spread over the cell. Without spin or spin–orbit coupling each holds two electrons. HSE06's solid reservoirs have r²SCAN+rVV10's cells, which are scaled to its own minimum unless they hold layers, chains or molecules. In a limit that is rich in one of the host's elements, the monolayer sets the other's, and no further compound is considered. A method in which the monolayer is unstable against its elements has no such limits. Heights count from the bent sheet, and nearest atoms are in Å from the defect's middle, with z along the normal. Moments are Hirshfeld's. A small v is a vacancy.", "notes": ["In r²SCAN+rVV10 the level to the charge +2 lies well inside the valence band, and isn't listed.", "At the charge -1, HSE06 didn't hold a further electron at the defect.", "In HSE06 the level to the charge -2 lies well inside the conduction band, and isn't listed."], "host_values": {"lattice_constants_Å": {"HSE06": [3.287], "r²SCAN+rVV10": [3.299], "rev-vdW-DF2": [3.304]}, "bonds_in_HSE06_Å": {"W–Se": [2.52]}, "band_gap_eV": {"HSE06": 2.08, "screened hybrid": 2.58, "r²SCAN+rVV10": 1.7, "rev-vdW-DF2": 1.6, "r²SCAN+rVV10 with spin–orbit coupling": 1.41, "G₀W₀ from r²SCAN, on HSE06's structure": 2.35}, "valence_band_from_the_vacuum_eV": {"HSE06": -5.47, "screened hybrid": -5.77, "r²SCAN+rVV10": -5.34, "rev-vdW-DF2": -5.31, "r²SCAN+rVV10 with spin–orbit coupling": -5.09}, "static_screening_length_in_r²SCAN+rVV10_Å": 44.1, "formation_energy_eV_per_formula_unit": {"HSE06": -1.94, "r²SCAN+rVV10": -1.62, "rev-vdW-DF2": -1.48}}, "formation_energy_when_neutral_eV": {"from hcp Hf and solid Se (P3_121)": {"HSE06": 3.03, "r²SCAN+rVV10": 3.06, "rev-vdW-DF2": 2.89, "r²SCAN+rVV10 in VASP": 3.06}, "on the two limits": "They are lower bounds, since a guest's own compounds with the host's elements may form first, which can raise them by several eV.", "W-rich, with Hf from hcp Hf": {"HSE06": 2.06, "r²SCAN+rVV10": 2.25, "rev-vdW-DF2": 2.15}, "Se-rich, with Hf from hcp Hf": {"HSE06": 3.03, "r²SCAN+rVV10": 3.06, "rev-vdW-DF2": 2.89}}, "charge_with_the_Fermi_level_at_mid_gap": {"HSE06": "0", "screened hybrid": "0", "r²SCAN+rVV10": "0", "rev-vdW-DF2": "0"}, "charges_stable_within_the_gap": {"HSE06": [1, 0], "screened hybrid": [1, 0]}, "charge_transition_levels": [{"transition": "(+1/0)", "from_the_vacuum_eV": {"HSE06": -5.32, "screened hybrid": -5.32, "r²SCAN+rVV10": -5.32, "rev-vdW-DF2": -5.36, "r²SCAN+rVV10 with spin–orbit coupling": -5.27, "r²SCAN+rVV10 in VASP": -5.32}, "above_the_valence_band_eV": {"HSE06": 0.16, "screened hybrid": 0.44, "r²SCAN+rVV10": 0.02, "rev-vdW-DF2": -0.04, "r²SCAN+rVV10 with spin–orbit coupling": -0.18}, "below_the_conduction_band_eV": {"HSE06": 1.92, "screened hybrid": 2.13, "r²SCAN+rVV10": 1.68, "rev-vdW-DF2": 1.64, "r²SCAN+rVV10 with spin–orbit coupling": 1.59}}], "agreement_of_the_methods": "HSE06, r²SCAN+rVV10 and rev-vdW-DF2 agree on the sign of the formation energy from the elements, and span 0.17 eV, or 6% of the largest. HSE06, screened hybrid, r²SCAN+rVV10 and rev-vdW-DF2 agree on its charge at mid-gap. From the vacuum, the 4 functionals' (+1/0) levels span 0.04 eV, or 2% of HSE06's gap.", "states": [{"charge": 1, "method": "HSE06", "net_spin_μB": 1, "structure": "One Hf lies 0.26 Å outwards and 0.41 Å sideways from a site of Se, with 4 W at 2.67 (×2), 2.93 and 3.86 Å and 5 Se at 2.84 (×2), 3.24 (×2) and 3.54 Å.", "largest_moments_μB": ["W 0.39", "Hf 0.25"], "Bader_charges_e": ["Hf +1.35"], "one_electron_levels_in_the_gap_eV": {"HSE06": ["1.97 (×2): up, empty, 47% on W, 34% on Se, 18% on Hf", "0.82: down, empty, 53% on W, 26% on Se, 21% on Hf", "2.01 (×2): down, empty, 53% on W, 32% on Se, 16% on Hf"], "r²SCAN+rVV10 with spin–orbit coupling": ["0.27: empty", "1.33 (×3): empty"]}, "charge_correction_eV": 0.81, "nearest_atoms": ["Hf 0.00 0.00 1.82", "W -1.91 1.09 -0.13", "W -0.39 -1.68 -0.22", "W 1.26 1.17 -0.22", "Se 2.82 0.20 1.61", "Se 1.23 -2.55 1.61", "Se -1.93 2.96 1.59", "Se -3.54 0.17 1.59", "Se 1.23 2.97 1.57", "Se -1.97 -2.56 1.58", "Se -0.36 0.20 -1.89", "W 2.91 -1.69 -0.07"]}, {"charge": 0, "method": "HSE06", "net_spin_μB": 0, "structure": "One Hf lies 0.21 Å outwards from a site of Se, with 3 W at 2.70 Å and 6 Se at 3.19 Å.", "Bader_charges_e": ["Hf +1.30"], "one_electron_levels_in_the_gap_eV": {"HSE06": ["0.19 (×2): filled, 62% on W, 26% on Se, 12% on Hf"], "r²SCAN+rVV10 with spin–orbit coupling": ["0.14 (×2): filled"]}, "nearest_atoms": ["Hf 0.00 0.00 1.76", "W -1.62 0.93 -0.19", "W 0.00 -1.86 -0.19", "W 1.61 0.93 -0.19", "Se -1.58 2.76 1.58", "Se 1.60 -2.75 1.58", "Se 3.18 -0.01 1.58", "Se 1.58 2.76 1.58", "Se -3.18 -0.01 1.58", "Se -1.60 -2.75 1.58", "Se 0.00 0.00 -1.89"]}], "run_times": ["r²SCAN+rVV10 single point in our DFT code (48 atoms): 18 s on 4 vCPUs (AMD EPYC).", "r²SCAN+rVV10 rough relaxations of the search, up to eight in turn, in our DFT code, 16 runs (48 atoms): 61 to 3,619 s each on 4 vCPUs (AMD EPYC, Intel Xeon).", "relaxations with a learned potential, and not DFT (48 atoms): 9 s on one shared H100.", "relaxations with the learned potential PET-MAD, and not DFT (48 atoms): 119 s on 16 vCPUs (AMD EPYC).", "r²SCAN+rVV10 single point in our DFT code, 5 runs (108 atoms): 36 to 163 s each on 16 vCPUs (AMD EPYC, Intel Xeon).", "r²SCAN+rVV10 relaxation in our DFT code, 6 runs (108 atoms): 94 to 626 s each on 16 vCPUs (AMD EPYC, Intel Xeon).", "HSE06 single point in our DFT code (108 atoms): 14 s on one H200.", "HSE06 relaxation in our DFT code, 4 runs (108 atoms): 275 to 1,613 s each on 16 vCPUs (AMD EPYC, Intel Xeon).", "HSE06 relaxation in our DFT code, 2 runs (108 atoms): 13 to 27 s each on one H200.", "HSE06 search for a lower electronic state in our DFT code, 2 runs (108 atoms): 36 to 60 s each on one H200.", "r²SCAN+rVV10 search for a lower electronic state in our DFT code, 3 runs (108 atoms): 259 to 468 s each on 16 vCPUs (AMD EPYC, Intel Xeon).", "screened hybrid single point in our DFT code (108 atoms): 24 s on one H100.", "screened hybrid single point with a search for a lower electronic state in our DFT code, 2 runs (108 atoms): 38 to 92 s each on one H200.", "rev-vdW-DF2 single point in our DFT code (108 atoms): 27 s on 16 vCPUs (AMD EPYC).", "rev-vdW-DF2 relaxation with a search for a lower electronic state in our DFT code, 3 runs (108 atoms): 86 to 180 s each on 16 vCPUs (AMD EPYC, Intel Xeon).", "r²SCAN+rVV10 spin–orbit single point in our DFT code (108 atoms): 14 s on one H100.", "r²SCAN+rVV10 spin–orbit single point with a search for a lower electronic state in our DFT code, 2 runs (108 atoms): 18 to 34 s each on one H200.", "HSE06 search for a lower electronic state in our DFT code (108 atoms): 2,483 s on 32 vCPUs (Intel Xeon).", "screened hybrid single point with a search for a lower electronic state in our DFT code (108 atoms): 1,700 s on 32 vCPUs (Intel Xeon).", "r²SCAN+rVV10 spin–orbit single point with a search for a lower electronic state in our DFT code (108 atoms): 461 s on 32 vCPUs (Intel Xeon)."]}